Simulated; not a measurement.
{"formula": "Ca3Al2Si3O12", "space_group": "Ia-3d", "property": "point defect", "of": {"defect": "P on Si's site"}, "method": {"name": "HSE06 supercell at one k-point, with the atoms held where r²SCAN left them after a search in PBEsol, and corrected for its size", "program": "VASP 6.6.1, with our DFT code for the band gap and the permittivities, and pydefect 0.10.1 for the correction"}, "notes": ["Charges from +1 to −1 were calculated, in a supercell of 80 atoms whose images lie 10.3 Å apart. There, at one mean-value k-point, away from Γ, VASP relaxed ten defect structures with PBEsol, and then, with r²SCAN, the best at each charge that the defect held. A relaxation stops, often at its first step in the second functional, once it is predicted to gain under 4 meV more in the first or 8 meV in the second, and that gain is counted. One that runs out of steps may have up to 50 meV left. The size correction (after Kumagai and Oba) uses a static permittivity of 8.6.", "Only the nearest neighbours are listed, so longer bonds may be left out.", "The remaining notes are on the crystal's structure and ground state.", "The gap in r²SCAN is typically 20 to 30% too narrow, by our tests."], "caution": "Some of these results are doubtful; see the notes after them.", "structure": {"cell": {"a": 11.846}, "sites": [["Ca", "24c", 0.125, 0, 0.25], ["Al", "16a", 0, 0, 0], ["Si", "24d", 0.375, 0, 0.25], ["O", "96h", 0.0383, 0.0451, 0.6512]], "relaxed_in": "r²SCAN", "starting_structure": "a measured one from the Crystallography Open Database"}, "values": {"host_band_gap_eV": 7.07, "stable_charges": null, "transition_levels": [{"charges": "+1/-1", "above_valence_band_eV": null, "below_conduction_band_eV": null}]}, "ground_state": {"method": "r²SCAN", "program": "our DFT code", "energy_above_hull_meV_per_atom": 0, "magnetic_order": "none"}, "notes_on_the_results": {"notes": ["VASP then ran HSE06 on three of the defect's structures and on the perfect cell, with the atoms held. Those are the states that were stable in r²SCAN or might become so, and the hybrid hasn't tested any other charge. The valence-band top is the perfect cell's highest level, moved by r²SCAN's step from its k-point to the true top, and the gap of 7.1 eV is HSE06's by our DFT code.", "As the Fermi level rises through the gap, the defect's charge seems to go from +1 to −1. (+1/−1) isn't settled: at a charge of 0, the study in r²SCAN, with self-interaction taken out, traps its electron, and the hybrid binds it less than that study does, and by under 0.6 eV if at all, on a structure from that study. Whatever that state's energy, the charges +1 and −1 cross 6.10 eV above the valence-band top and 0.97 eV below the conduction-band bottom, so the donor level is at least that deep. The charge of −1 may not be stable at all, since the state at a charge of 0 may lie lower.", "Counting from the valence-band top, the study from r²SCAN's energies, in the same gap, has (+1/0) at 6.02 eV; (0/−1) at 6.15 eV. That study's energy at a charge of 0 isn't plain r²SCAN's, whose self-interaction tends to spread a carrier. The trapped electron's energy is taken from its orbital, as calculated in the same structure without that carrier. Not all of that study's levels are settled.", "At a charge of +1, it has 4 O at 1.55 Å, where Si had 4 O at 1.65 Å. At a charge of −1, it has 3 O at 1.64 to 1.67 Å, where Si had 4 O at 1.65 Å (of which 1 O is now 2.55 Å away), and one O atom has moved 0.9 Å away from the defect's site.", "With self-interaction taken out, the study in r²SCAN traps an electron 1.04 eV from the conduction-band bottom, at a charge of 0. Methods can differ by half an eV or more on such a carrier, even on one structure.", "These further numbers aren't settled. A state at a charge of 0 isn't counted, since a carrier is bound less than in r²SCAN with its self-interaction taken out. If it is counted, then by HSE06's own states, at +1, 0 and −1, the metastable (+1/0) lies 0.12 eV below the conduction-band bottom.", "HSE06 often makes so wide a gap too narrow, by a few tenths of an eV or, in the widest, by over 2 eV, so levels may lie further from one edge or both than is given, and one just inside the true gap may be missed."], "on_the_method": {"known_error": "Twenty donors' levels were 0.13 eV from measured ones on average, but the eight deeper than 0.1 eV were 0.3 off and the worst 1.2."}}, "run_times": {"this_property": ["Our DFT code, r²SCAN single point (80 atoms, 3×3×3 k-mesh): 8 s on 16 vCPUs (AMD EPYC).", "Our DFT code, HSE06 single point (80 atoms, 2×2×2 k-mesh): 2.9 min on 16 vCPUs (AMD EPYC).", "Our DFT code, r²SCAN single point with band energies (80 atoms, 3×3×3 k-mesh, bands at 4 k-points): 12 s on 16 vCPUs (AMD EPYC).", "Our DFT code, r²SCAN DFPT Γ-point phonons, permittivity and Born charges with their ground state (80 atoms, 3×3×3 k-mesh, further k-points of its own for the field's response): 9.0 min on 16 vCPUs (Intel Xeon).", "pydefect, finite-size charge corrections, 15 runs: 2 to 3 s each on 4 vCPUs, summing to 33 s.", "Its runs, timed or not, include those on the perfect crystal, and the semilocal search for the defect's structures."]}}